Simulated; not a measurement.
{"formula": "Sc4Cu3Ga", "space_group": "R-3m", "property": "electron–phonon coupling and superconductivity", "method": {"name": "An attempt at harmonic phonons and their coupling to the electrons by linear response in r²SCAN, without spin–orbit coupling", "program": "dft", "known_error": "In our tests, several metals that have been made had an imaginary phonon in PBEsol, and of the 48 that didn't, three had one in r²SCAN."}, "structure": {"cell": {"a": 4.616, "c": 22.637}, "sites": [["Sc", "6c", 0, 0, 0.1223], ["Sc", "6c", 0, 0, 0.3726], ["Cu", "3a", 0, 0, 0], ["Cu", "6c", 0, 0, 0.2486], ["Ga", "3b", 0, 0, 0.5]], "relaxed_in": "r²SCAN", "starting_structure": "a calculated one from the Alexandria database"}, "values": {"electron_phonon_coupling_lambda": null, "superconducting_temperature_K": null}, "ground_state": {"method": "r²SCAN", "program": "dft", "energy_above_hull_meV_per_atom": 6, "magnetic_order": "none"}, "notes_on_the_results": {"notes": ["No value is given. In r²SCAN it has an imaginary harmonic phonon, of 5.1i meV at q = (0, 0.5, 1) in the reciprocal axes of the cell that is given. The crystal may distort, or be held by its atoms' own motion, or the functional may be wrong. In that phonon, Cu has 76% of the atoms' mean square displacement, Ga 13% and Sc 11%. That displacement is 100% in the plane of a and b. Of the mean square motion between Cu and its nearest neighbours (Sc), 16% is along the bonds and the rest across them."]}, "run_times": {"this_property": ["r²SCAN single point, 2 runs (8 atoms): 7 s (64 k-points) and 24 s (864 k-points) on 4 vCPUs (Intel Xeon).", "r²SCAN relaxation (8 atoms, 256 k-points, 2 steps): 12 s on 4 vCPUs (Intel Xeon).", "r²SCAN DFPT electron–phonon coupling with its ground state, Boltzmann resistivity and Eliashberg equations, stopped early after an imaginary phonon (8 atoms, 432 k-points, 16-point q-mesh): 4.6 min on 60 vCPUs (Intel Xeon).", "Together these used 4.7 vCPU-hours."]}}